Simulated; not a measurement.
{"material": "amorphous Hf₀.₇Y₀.₃O₁.₈₅ on GaN", "family": "amorphous insulators on GaN and silicon carbide", "design": {"channel": "GaN", "host": "Hf", "guest": "Y", "share": 0.3, "nitrogen": 0}, "what": "one periodic stack of amorphous Hf₀.₇Y₀.₃O₁.₈₅ and GaN(0001), with two interfaces", "formula": "Ga120Hf28Y12H18N120O83", "method": "Quenched from the melt with the learned potential PET-MAD, and partly relaxed in r²SCAN with the channel's inner planes held. The barriers use this stack's line-up, HSE06 edges for the channel, and dielectric-dependent PBE0 edges for the vibrating glass. The channel is two mirrored halves, whose backs are capped with hydrogen and face each other across a gap.", "check_against_measurements": {"summary": "Barriers for holes were compared with 18 photoemission values from three groups, mostly of simple oxides on GaN. A change of insulator within one group's values was 0.63 eV off, against 1.03 eV for predicting no change, but among the metal oxides alone it was hardly better than predicting no change. Barriers for electrons failed the same check (1.6 eV off, no better than no change), and oxynitrides, the interface's own dipole and the other properties are unchecked.", "properties": {"barrier for holes": {"bar": "missed, with an error in a change of 0.63 eV, where 0.5 was allowed and predicting no change gives 1.03", "least_change_taken_as_resolved": "0.65 eV"}}, "failed": {"barrier for electrons": "an error in a change of 1.63 eV, against a bar of 0.50 and 1.60 for predicting no change"}}, "known_limit": "Against 12 measured cases on GaN and SiC, ten of this method's conduction edges were within about 0.8 eV, as often high as low. MgO's was about 3 eV too low, and that of an oxide of Al and Ti 1.5 eV too high. So a change in the barrier for electrons between insulators was no better than predicting none.", "caveats": ["By our own rule, a cell is partly crystallised if its cations' strongest Bragg peak is over half a perfect crystal's. Glassy ones have 0.15 to 0.4 of it, and some lie between.", "The hybrid's gaps of these glasses can miss those of real films by about 2 eV either way. Silica's is 9.9 eV against a measured 8.9 (Afanas'ev and Stesmans, 2000), and MgO's barriers on GaN are 2.3 eV for holes and 0.1 for electrons, against a measured 1.2 and 2.8 (Supardan and colleagues, 2019)."], "against_photoemission": "This very pair wasn't compared. In the check's HfO₂ on GaN, the barrier for holes is 0.31 eV above the median of 2 series of measurements (whose values span 1.3 eV). This design may miss by another amount.", "quench_ps": 13.8, "partly_crystallised": false, "strongest_bragg_peak_of_the_cations": 0.223, "barriers_ev": {"electrons": 2.56, "holes": 0.473}, "r2scan_gap_at_one_k_point_ev": 2.077, "largest_force_left_ev_angstrom": 0.067, "structure_from_learned_potential": {"lattice_angstrom": [[9.567, 5.524, 0.0], [-9.567, 5.524, 0.0], [0.0, 0.0, 46.885]], "sites_fractional": [["Ga", 0.9894, 0.4937, 0.5993], ["Ga", 0.1628, 0.8343, 0.5963], ["Ga", 0.9985, 0.9946, 0.5973], ["Ga", 0.155, 0.3232, 0.5966], ["Ga", 0.3211, 0.6576, 0.5982], ["Ga", 0.3268, 0.1623, 0.5989], ["Ga", 0.4961, 0.4992, 0.5958], ["Ga", 0.6614, 0.832, 0.5916], ["Ga", 0.4934, 0.0028, 0.6022], ["Ga", 0.6615, 0.3348, 0.5991], ["Ga", 0.8301, 0.6665, 0.5987], ["Ga", 0.8269, 0.1704, 0.5994], ["N", 0.1581, 0.6624, 0.5849], ["N", 0.3317, 0.9994, 0.5842], ["N", 0.1623, 0.1616, 0.5836], ["N", 0.3253, 0.4938, 0.5842], ["N", 0.4918, 0.8315, 0.5871], ["N", 0.4937, 0.3305, 0.5847], ["N", 0.6627, 0.6666, 0.5834], ["N", 0.8297, 0.0012, 0.5858], ["N", 0.6604, 0.166, 0.5857], ["N", 0.8269, 0.4987, 0.5847], ["N", 0.9933, 0.829, 0.5834], ["N", 0.9936, 0.3311, 0.5842], ["Ga", 0.1647, 0.6656, 0.5432], ["Ga", 0.3338, 0.0006, 0.5431], ["Ga", 0.1673, 0.1663, 0.5425], ["Ga", 0.332, 0.499, 0.5427], ["Ga", 0.4968, 0.8338, 0.5431], ["Ga", 0.4992, 0.3319, 0.5431], ["Ga", 0.667, 0.6655, 0.5418], ["Ga", 0.835, 0.0024, 0.5427], ["Ga", 0.6657, 0.1667, 0.5439], ["Ga", 0.8326, 0.4995, 0.5433], ["Ga", 0.999, 0.8324, 0.5424], ["Ga", 0.9991, 0.3336, 0.5428], ["N", 0.0, 0.5, 0.5294], ["N", 0.1667, 0.8333, 0.5294], ["N", 0.0, 0.0, 0.5294], ["N", 0.1667, 0.3333, 0.5294], ["N", 0.3333, 0.6667, 0.5294], ["N", 0.3333, 0.1667, 0.5294], ["N", 0.5, 0.5, 0.5294], ["N", 0.6667, 0.8333, 0.5294], ["N", 0.5, 0.0, 0.5294], ["N", 0.6667, 0.3333, 0.5294], ["N", 0.8333, 0.6667, 0.5294], ["N", 0.8333, 0.1667, 0.5294], ["Ga", 0.0, 0.5, 0.4876], ["Ga", 0.1667, 0.8333, 0.4876], ["Ga", 0.0, 0.0, 0.4876], ["Ga", 0.1667, 0.3333, 0.4876], ["Ga", 0.3333, 0.6667, 0.4876], ["Ga", 0.3333, 0.1667, 0.4876], ["Ga", 0.5, 0.5, 0.4876], ["Ga", 0.6667, 0.8333, 0.4876], ["Ga", 0.5, 0.0, 0.4876], ["Ga", 0.6667, 0.3333, 0.4876], ["Ga", 0.8333, 0.6667, 0.4876], ["Ga", 0.8333, 0.1667, 0.4876], ["N", 0.1667, 0.6667, 0.474], ["N", 0.3333, 1.0, 0.474], ["N", 0.1667, 0.1667, 0.474], ["N", 0.3333, 0.5, 0.474], ["N", 0.5, 0.8333, 0.474], ["N", 0.5, 0.3333, 0.474], ["N", 0.6667, 0.6667, 0.474], ["N", 0.8333, 1.0, 0.474], ["N", 0.6667, 0.1667, 0.474], ["N", 0.8333, 0.5, 0.474], ["N", 0.0, 0.8333, 0.474], ["N", 1.0, 0.3333, 0.474], ["Ga", 0.1667, 0.6667, 0.4322], ["Ga", 0.3333, 1.0, 0.4322], ["Ga", 0.1667, 0.1667, 0.4322], ["Ga", 0.3333, 0.5, 0.4322], ["Ga", 0.5, 0.8333, 0.4322], ["Ga", 0.5, 0.3333, 0.4322], ["Ga", 0.6667, 0.6667, 0.4322], ["Ga", 0.8333, 1.0, 0.4322], ["Ga", 0.6667, 0.1667, 0.4322], ["Ga", 0.8333, 0.5, 0.4322], ["Ga", 0.0, 0.8333, 0.4322], ["Ga", 1.0, 0.3333, 0.4322], ["N", 0.0, 0.5, 0.4186], ["N", 0.1667, 0.8333, 0.4186], ["N", 0.0, 0.0, 0.4186], ["N", 0.1667, 0.3333, 0.4186], ["N", 0.3333, 0.6667, 0.4186], ["N", 0.3333, 0.1667, 0.4186], ["N", 0.5, 0.5, 0.4186], ["N", 0.6667, 0.8333, 0.4186], ["N", 0.5, 0.0, 0.4186], ["N", 0.6667, 0.3333, 0.4186], ["N", 0.8333, 0.6667, 0.4186], ["N", 0.8333, 0.1667, 0.4186], ["Ga", 0.0, 0.5, 0.3769], ["Ga", 0.1667, 0.8333, 0.3769], ["Ga", 0.0, 0.0, 0.3769], ["Ga", 0.1667, 0.3333, 0.3769], ["Ga", 0.3333, 0.6667, 0.3769], ["Ga", 0.3333, 0.1667, 0.3769], ["Ga", 0.5, 0.5, 0.3769], ["Ga", 0.6667, 0.8333, 0.3769], ["Ga", 0.5, 0.0, 0.3769], ["Ga", 0.6667, 0.3333, 0.3769], ["Ga", 0.8333, 0.6667, 0.3769], ["Ga", 0.8333, 0.1667, 0.3769], ["N", 0.1667, 0.6667, 0.3632], ["N", 0.3333, 1.0, 0.3632], ["N", 0.1667, 0.1667, 0.3632], ["N", 0.3333, 0.5, 0.3632], ["N", 0.5, 0.8333, 0.3632], ["N", 0.5, 0.3333, 0.3632], ["N", 0.6667, 0.6667, 0.3632], ["N", 0.8333, 1.0, 0.3632], ["N", 0.6667, 0.1667, 0.3632], ["N", 0.8333, 0.5, 0.3632], ["N", 0.0, 0.8333, 0.3632], ["N", 1.0, 0.3333, 0.3632], ["H", 0.3333, 1.0, 0.3414], ["H", 0.1667, 0.1667, 0.3414], ["H", 0.3333, 0.5, 0.3414], ["H", 0.5, 0.8333, 0.3414], ["H", 0.6667, 0.6667, 0.3414], ["H", 0.6667, 0.1667, 0.3414], ["H", 0.8333, 0.5, 0.3414], ["H", 0.0, 0.8333, 0.3414], ["H", 1.0, 0.3333, 0.3414], ["Ga", 0.0058, 0.5047, 0.9999], ["Ga", 0.1708, 0.8303, 0.9982], ["Ga", 0.0034, 0.0028, 0.9987], ["Ga", 0.1724, 0.3371, 0.0001], ["Ga", 0.3363, 0.6645, 0.0021], ["Ga", 0.335, 0.1674, 0.9995], ["Ga", 0.5055, 0.5038, 0.9998], ["Ga", 0.6725, 0.8398, 0.0005], ["Ga", 0.5029, 0.002, 0.0074], ["Ga", 0.6755, 0.3415, 0.998], ["Ga", 0.8368, 0.671, 0.9981], ["Ga", 0.8373, 0.1717, 0.0022], ["N", 0.1713, 0.6692, 0.0144], ["N", 0.3341, 0.0002, 0.0133], ["N", 0.1684, 0.1663, 0.0135], ["N", 0.3398, 0.501, 0.015], ["N", 0.5039, 0.8356, 0.0146], ["N", 0.5047, 0.3343, 0.0124], ["N", 0.6701, 0.6717, 0.0134], ["N", 0.8391, 0.0045, 0.014], ["N", 0.6684, 0.1719, 0.0139], ["N", 0.839, 0.5059, 0.0136], ["N", 0.006, 0.8367, 0.0119], ["N", 0.0052, 0.3371, 0.014], ["Ga", 0.1668, 0.667, 0.0555], ["Ga", 0.331, 0.9997, 0.0559], ["Ga", 0.1663, 0.1664, 0.055], ["Ga", 0.3343, 0.4995, 0.0558], ["Ga", 0.5006, 0.8319, 0.0565], ["Ga", 0.5009, 0.3336, 0.0546], ["Ga", 0.6673, 0.6669, 0.055], ["Ga", 0.8347, 0.0002, 0.0555], ["Ga", 0.6685, 0.1696, 0.0563], ["Ga", 0.8343, 0.5013, 0.0549], ["Ga", 0.0004, 0.8334, 0.0543], ["Ga", 0.0019, 0.3349, 0.0555], ["N", 0.0, 0.5, 0.069], ["N", 0.1667, 0.8333, 0.069], ["N", 0.0, 0.0, 0.069], ["N", 0.1667, 0.3333, 0.069], ["N", 0.3333, 0.6667, 0.069], ["N", 0.3333, 0.1667, 0.069], ["N", 0.5, 0.5, 0.069], ["N", 0.6667, 0.8333, 0.069], ["N", 0.5, 0.0, 0.069], ["N", 0.6667, 0.3333, 0.069], ["N", 0.8333, 0.6667, 0.069], ["N", 0.8333, 0.1667, 0.069], ["Ga", 0.0, 0.5, 0.1108], ["Ga", 0.1667, 0.8333, 0.1108], ["Ga", 0.0, 0.0, 0.1108], ["Ga", 0.1667, 0.3333, 0.1108], ["Ga", 0.3333, 0.6667, 0.1108], ["Ga", 0.3333, 0.1667, 0.1108], ["Ga", 0.5, 0.5, 0.1108], ["Ga", 0.6667, 0.8333, 0.1108], ["Ga", 0.5, 0.0, 0.1108], ["Ga", 0.6667, 0.3333, 0.1108], ["Ga", 0.8333, 0.6667, 0.1108], ["Ga", 0.8333, 0.1667, 0.1108], ["N", 0.1667, 0.6667, 0.1244], ["N", 0.3333, 1.0, 0.1244], ["N", 0.1667, 0.1667, 0.1244], ["N", 0.3333, 0.5, 0.1244], ["N", 0.5, 0.8333, 0.1244], ["N", 0.5, 0.3333, 0.1244], ["N", 0.6667, 0.6667, 0.1244], ["N", 0.8333, 1.0, 0.1244], ["N", 0.6667, 0.1667, 0.1244], ["N", 0.8333, 0.5, 0.1244], ["N", 0.0, 0.8333, 0.1244], ["N", 1.0, 0.3333, 0.1244], ["Ga", 0.1667, 0.6667, 0.1662], ["Ga", 0.3333, 1.0, 0.1662], ["Ga", 0.1667, 0.1667, 0.1662], ["Ga", 0.3333, 0.5, 0.1662], ["Ga", 0.5, 0.8333, 0.1662], ["Ga", 0.5, 0.3333, 0.1662], ["Ga", 0.6667, 0.6667, 0.1662], ["Ga", 0.8333, 1.0, 0.1662], ["Ga", 0.6667, 0.1667, 0.1662], ["Ga", 0.8333, 0.5, 0.1662], ["Ga", 0.0, 0.8333, 0.1662], ["Ga", 1.0, 0.3333, 0.1662], ["N", 0.0, 0.5, 0.1798], ["N", 0.1667, 0.8333, 0.1798], ["N", 0.0, 0.0, 0.1798], ["N", 0.1667, 0.3333, 0.1798], ["N", 0.3333, 0.6667, 0.1798], ["N", 0.3333, 0.1667, 0.1798], ["N", 0.5, 0.5, 0.1798], ["N", 0.6667, 0.8333, 0.1798], ["N", 0.5, 0.0, 0.1798], ["N", 0.6667, 0.3333, 0.1798], ["N", 0.8333, 0.6667, 0.1798], ["N", 0.8333, 0.1667, 0.1798], ["Ga", 0.0, 0.5, 0.2216], ["Ga", 0.1667, 0.8333, 0.2216], ["Ga", 0.0, 0.0, 0.2216], ["Ga", 0.1667, 0.3333, 0.2216], ["Ga", 0.3333, 0.6667, 0.2216], ["Ga", 0.3333, 0.1667, 0.2216], ["Ga", 0.5, 0.5, 0.2216], ["Ga", 0.6667, 0.8333, 0.2216], ["Ga", 0.5, 0.0, 0.2216], ["Ga", 0.6667, 0.3333, 0.2216], ["Ga", 0.8333, 0.6667, 0.2216], ["Ga", 0.8333, 0.1667, 0.2216], ["N", 0.1667, 0.6667, 0.2352], ["N", 0.3333, 1.0, 0.2352], ["N", 0.1667, 0.1667, 0.2352], ["N", 0.3333, 0.5, 0.2352], ["N", 0.5, 0.8333, 0.2352], ["N", 0.5, 0.3333, 0.2352], ["N", 0.6667, 0.6667, 0.2352], ["N", 0.8333, 1.0, 0.2352], ["N", 0.6667, 0.1667, 0.2352], ["N", 0.8333, 0.5, 0.2352], ["N", 0.0, 0.8333, 0.2352], ["N", 1.0, 0.3333, 0.2352], ["H", 0.3333, 1.0, 0.257], ["H", 0.1667, 0.1667, 0.257], ["H", 0.3333, 0.5, 0.257], ["H", 0.5, 0.8333, 0.257], ["H", 0.6667, 0.6667, 0.257], ["H", 0.6667, 0.1667, 0.257], ["H", 0.8333, 0.5, 0.257], ["H", 0.0, 0.8333, 0.257], ["H", 1.0, 0.3333, 0.257], ["O", 0.3483, 0.4677, 0.9075], ["O", 0.9667, 0.4779, 0.6383], ["Hf", 0.5425, 0.1986, 0.8891], ["O", 0.1821, 0.2332, 0.8019], ["O", 0.4523, 0.6638, 0.8004], ["Y", 0.0684, 0.2058, 0.7262], ["Hf", 0.3098, 0.6438, 0.8317], ["O", 0.82, 0.6752, 0.9596], ["O", 0.8479, 0.7202, 0.7331], ["O", 0.6215, 0.6328, 0.6945], ["Hf", 0.8428, 0.0316, 0.9391], ["O", 0.7787, 0.4763, 0.6862], ["O", 0.3541, 0.0358, 0.8996], ["O", 0.5213, 0.3545, 0.9112], ["Hf", 0.6604, 0.5298, 0.6625], ["Y", 0.8916, 0.9447, 0.866], ["Hf", 0.1403, 0.3239, 0.8935], ["Hf", 0.852, 0.3391, 0.6713], ["O", 0.7419, 0.9245, 0.9039], ["O", 0.3216, 0.1444, 0.6383], ["O", 0.1464, 0.2993, 0.6363], ["O", 0.5812, 0.0895, 0.8593], ["O", 0.1843, 0.482, 0.8038], ["O", 0.8236, 0.1757, 0.9632], ["O", 0.6535, 0.1807, 0.6858], ["O", 0.9105, 0.26, 0.8086], ["Hf", 0.5162, 0.8318, 0.7689], ["O", 0.2799, 0.4557, 0.694], ["Y", 0.5287, 0.6959, 0.9343], ["O", 0.7743, 0.4069, 0.8058], ["O", 0.2447, 0.0122, 0.8334], ["O", 0.9558, 0.2168, 0.9169], ["Y", 0.1309, 0.6711, 0.6615], ["O", 0.9211, 0.9882, 0.7386], ["Hf", 0.1615, 0.9859, 0.6641], ["O", 0.801, 0.6635, 0.6365], ["O", 0.6389, 0.6192, 0.9058], ["O", 0.3251, 0.1544, 0.96], ["O", 0.2816, 0.6095, 0.6364], ["O", 0.504, 0.2162, 0.8001], ["O", 0.4715, 0.3554, 0.6809], ["Hf", 0.642, 0.7232, 0.8205], ["O", 0.1303, 0.4775, 0.857], ["Y", 0.6744, 0.1705, 0.8171], ["Hf", 0.4961, 0.1845, 0.664], ["Hf", 0.3474, 0.329, 0.9394], ["O", 0.3484, 0.6619, 0.9635], ["O", 0.5874, 0.0063, 0.7871], ["O", 0.4976, 0.027, 0.6406], ["O", 0.8443, 0.4654, 0.8579], ["Y", 0.1583, 0.9838, 0.9319], ["O", 0.6159, 0.8675, 0.7277], ["O", 0.6484, 0.3469, 0.6386], ["Y", 0.8964, 0.8308, 0.7754], ["Y", 0.9771, 0.4587, 0.781], ["O", 0.0133, 0.1739, 0.8626], ["O", 0.3432, 0.0352, 0.6906], ["O", 0.3165, 0.7446, 0.6874], ["O", 0.4686, 0.6514, 0.8556], ["Hf", 0.8775, 0.3452, 0.9344], ["O", 0.1094, 0.3974, 0.7517], ["O", 0.4483, 0.4099, 0.7967], ["O", 0.0594, 0.9262, 0.8881], ["O", 0.4061, 0.5833, 0.7451], ["Hf", 0.2126, 0.8973, 0.8714], ["Y", 0.2083, 0.8893, 0.7302], ["Hf", 0.0168, 0.5606, 0.8794], ["Hf", 0.1705, 0.8357, 0.8059], ["O", 0.2954, 0.7662, 0.7972], ["O", 0.4938, 0.3006, 0.857], ["O", 0.0597, 0.7191, 0.8475], ["O", 0.1899, 0.8238, 0.9587], ["O", 0.0766, 0.8137, 0.69], ["O", 0.6954, 0.8969, 0.8433], ["O", 0.9492, 0.2432, 0.6908], ["Hf", 0.9502, 0.1095, 0.6611], ["O", 0.399, 0.7622, 0.9127], ["O", 0.3305, 0.8095, 0.8542], ["O", 0.1408, 0.7428, 0.9027], ["O", 0.0138, 0.9968, 0.6362], ["O", 0.6978, 0.8276, 0.7813], ["O", 0.7215, 0.608, 0.7936], ["Hf", 0.626, 0.4085, 0.7794], ["O", 0.9906, 0.0015, 0.9579], ["O", 0.8133, 0.4283, 0.751], ["O", 0.792, 0.9393, 0.6779], ["O", 0.2113, 0.3465, 0.9626], ["Hf", 0.8417, 0.5975, 0.8289], ["O", 0.9892, 0.6639, 0.7956], ["Hf", 0.7665, 0.838, 0.7139], ["O", 0.4947, 0.5149, 0.6353], ["Hf", 0.4937, 0.4786, 0.8752], ["O", 0.0877, 0.6629, 0.7413], ["O", 0.2891, 0.3036, 0.7418], ["O", 0.5828, 0.432, 0.74], ["Hf", 0.4517, 0.4521, 0.7168], ["O", 0.1591, 0.8442, 0.6349], ["O", 0.5205, 0.5032, 0.9596], ["Hf", 0.3558, 0.2331, 0.8233], ["Y", 0.5427, 0.8832, 0.8758], ["O", 0.6621, 0.5836, 0.8477], ["O", 0.089, 0.4771, 0.9111], ["O", 0.7175, 0.3706, 0.9597], ["Hf", 0.083, 0.2984, 0.8281], ["O", 0.8807, 0.8176, 0.826], ["O", 0.6774, 0.8723, 0.9617], ["O", 0.0302, 0.51, 0.9612], ["O", 0.7009, 0.2214, 0.9117], ["Hf", 0.2101, 0.6699, 0.9364], ["Hf", 0.2994, 0.4314, 0.7752], ["Hf", 0.8957, 0.5729, 0.722], ["O", 0.3861, 0.8623, 0.7388], ["Hf", 0.3086, 0.4607, 0.6533], ["O", 0.8427, 0.1862, 0.6386], ["Hf", 0.7119, 0.5223, 0.9332], ["Y", 0.5067, 0.9351, 0.6972], ["O", 0.1414, 0.9262, 0.7724], ["Y", 0.2287, 0.5944, 0.7227], ["O", 0.103, 0.1077, 0.6868], ["O", 0.2907, 0.3514, 0.8535], ["O", 0.8674, 0.5098, 0.913], ["O", 0.1954, 0.1943, 0.9125], ["O", 0.015, 0.5076, 0.6953]]}, "structure_after_r2scan": {"lattice_angstrom": [[9.567, 5.524, 0.0], [-9.567, 5.524, 0.0], [0.0, 0.0, 46.885]], "sites_fractional": [["Ga", 0.9903, 0.4929, 0.5995], ["Ga", 0.1638, 0.8338, 0.5968], ["Ga", 0.9992, 0.994, 0.5976], ["Ga", 0.156, 0.3227, 0.597], ["Ga", 0.3224, 0.656, 0.5987], ["Ga", 0.3272, 0.1613, 0.5991], ["Ga", 0.4967, 0.4983, 0.5959], ["Ga", 0.6624, 0.8308, 0.5923], ["Ga", 0.4944, 0.0023, 0.6024], ["Ga", 0.662, 0.3343, 0.5993], ["Ga", 0.8308, 0.666, 0.599], ["Ga", 0.8278, 0.1695, 0.5996], ["N", 0.1596, 0.6619, 0.5852], ["N", 0.3323, 0.9987, 0.5843], ["N", 0.1629, 0.1611, 0.5838], ["N", 0.326, 0.4929, 0.5841], ["N", 0.4926, 0.8305, 0.5872], ["N", 0.4942, 0.3295, 0.5847], ["N", 0.6634, 0.6657, 0.5834], ["N", 0.8306, 0.0004, 0.5858], ["N", 0.6614, 0.1658, 0.5858], ["N", 0.8279, 0.4983, 0.5848], ["N", 0.9946, 0.8287, 0.5836], ["N", 0.9946, 0.3304, 0.5843], ["Ga", 0.1648, 0.6656, 0.5435], ["Ga", 0.3339, 0.0005, 0.5433], ["Ga", 0.1673, 0.1663, 0.5428], ["Ga", 0.332, 0.4988, 0.5428], ["Ga", 0.4969, 0.8337, 0.5435], ["Ga", 0.4992, 0.3318, 0.5433], ["Ga", 0.6671, 0.6655, 0.542], ["Ga", 0.8349, 0.0022, 0.5429], ["Ga", 0.6657, 0.1668, 0.5441], ["Ga", 0.8327, 0.4996, 0.5435], ["Ga", 0.9992, 0.8324, 0.5427], ["Ga", 0.9994, 0.3336, 0.5431], ["N", 0.0, 0.5, 0.5294], ["N", 0.1667, 0.8333, 0.5294], ["N", 0.0, 0.0, 0.5294], ["N", 0.1667, 0.3333, 0.5294], ["N", 0.3333, 0.6667, 0.5294], ["N", 0.3333, 0.1667, 0.5294], ["N", 0.5, 0.5, 0.5294], ["N", 0.6667, 0.8333, 0.5294], ["N", 0.5, 0.0, 0.5294], ["N", 0.6667, 0.3333, 0.5294], ["N", 0.8333, 0.6667, 0.5294], ["N", 0.8333, 0.1667, 0.5294], ["Ga", 0.0, 0.5, 0.4876], ["Ga", 0.1667, 0.8333, 0.4876], ["Ga", 0.0, 0.0, 0.4876], ["Ga", 0.1667, 0.3333, 0.4876], ["Ga", 0.3333, 0.6667, 0.4876], ["Ga", 0.3333, 0.1667, 0.4876], ["Ga", 0.5, 0.5, 0.4876], ["Ga", 0.6667, 0.8333, 0.4876], ["Ga", 0.5, 0.0, 0.4876], ["Ga", 0.6667, 0.3333, 0.4876], ["Ga", 0.8333, 0.6667, 0.4876], ["Ga", 0.8333, 0.1667, 0.4876], ["N", 0.1667, 0.6667, 0.474], ["N", 0.3333, 1.0, 0.474], ["N", 0.1667, 0.1667, 0.474], ["N", 0.3333, 0.5, 0.474], ["N", 0.5, 0.8333, 0.474], ["N", 0.5, 0.3333, 0.474], ["N", 0.6667, 0.6667, 0.474], ["N", 0.8333, 1.0, 0.474], ["N", 0.6667, 0.1667, 0.474], ["N", 0.8333, 0.5, 0.474], ["N", 0.0, 0.8333, 0.474], ["N", 1.0, 0.3333, 0.474], ["Ga", 0.1667, 0.6667, 0.4322], ["Ga", 0.3333, 1.0, 0.4322], ["Ga", 0.1667, 0.1667, 0.4322], ["Ga", 0.3333, 0.5, 0.4322], ["Ga", 0.5, 0.8333, 0.4322], ["Ga", 0.5, 0.3333, 0.4322], ["Ga", 0.6667, 0.6667, 0.4322], ["Ga", 0.8333, 1.0, 0.4322], ["Ga", 0.6667, 0.1667, 0.4322], ["Ga", 0.8333, 0.5, 0.4322], ["Ga", 0.0, 0.8333, 0.4322], ["Ga", 1.0, 0.3333, 0.4322], ["N", 0.0, 0.5, 0.4186], ["N", 0.1667, 0.8333, 0.4186], ["N", 0.0, 0.0, 0.4186], ["N", 0.1667, 0.3333, 0.4186], ["N", 0.3333, 0.6667, 0.4186], ["N", 0.3333, 0.1667, 0.4186], ["N", 0.5, 0.5, 0.4186], ["N", 0.6667, 0.8333, 0.4186], ["N", 0.5, 0.0, 0.4186], ["N", 0.6667, 0.3333, 0.4186], ["N", 0.8333, 0.6667, 0.4186], ["N", 0.8333, 0.1667, 0.4186], ["Ga", 0.0, 0.5, 0.3769], ["Ga", 0.1667, 0.8333, 0.3769], ["Ga", 0.0, 0.0, 0.3769], ["Ga", 0.1667, 0.3333, 0.3769], ["Ga", 0.3333, 0.6667, 0.3769], ["Ga", 0.3333, 0.1667, 0.3769], ["Ga", 0.5, 0.5, 0.3769], ["Ga", 0.6667, 0.8333, 0.3769], ["Ga", 0.5, 0.0, 0.3769], ["Ga", 0.6667, 0.3333, 0.3769], ["Ga", 0.8333, 0.6667, 0.3769], ["Ga", 0.8333, 0.1667, 0.3769], ["N", 0.1667, 0.6667, 0.3632], ["N", 0.3333, 1.0, 0.3632], ["N", 0.1667, 0.1667, 0.3632], ["N", 0.3333, 0.5, 0.3632], ["N", 0.5, 0.8333, 0.3632], ["N", 0.5, 0.3333, 0.3632], ["N", 0.6667, 0.6667, 0.3632], ["N", 0.8333, 1.0, 0.3632], ["N", 0.6667, 0.1667, 0.3632], ["N", 0.8333, 0.5, 0.3632], ["N", 0.0, 0.8333, 0.3632], ["N", 1.0, 0.3333, 0.3632], ["H", 0.3333, 1.0, 0.3414], ["H", 0.1667, 0.1667, 0.3414], ["H", 0.3333, 0.5, 0.3414], ["H", 0.5, 0.8333, 0.3414], ["H", 0.6667, 0.6667, 0.3414], ["H", 0.6667, 0.1667, 0.3414], ["H", 0.8333, 0.5, 0.3414], ["H", 0.0, 0.8333, 0.3414], ["H", 1.0, 0.3333, 0.3414], ["Ga", 0.0066, 0.505, 0.9998], ["Ga", 0.1718, 0.8307, 0.9983], ["Ga", 0.0044, 0.0033, 0.9986], ["Ga", 0.1737, 0.3375, 0.0], ["Ga", 0.3368, 0.6648, 0.0018], ["Ga", 0.3359, 0.1681, 0.9996], ["Ga", 0.5064, 0.5045, 0.9998], ["Ga", 0.6735, 0.8402, 0.0003], ["Ga", 0.5038, 0.0026, 0.0069], ["Ga", 0.6765, 0.3422, 0.998], ["Ga", 0.8378, 0.6714, 0.9982], ["Ga", 0.8379, 0.1719, 0.002], ["N", 0.1724, 0.6696, 0.0144], ["N", 0.3352, 0.0007, 0.0134], ["N", 0.1693, 0.1666, 0.0137], ["N", 0.3408, 0.5019, 0.015], ["N", 0.5048, 0.8363, 0.0145], ["N", 0.5057, 0.3351, 0.0126], ["N", 0.6714, 0.6724, 0.0135], ["N", 0.8401, 0.005, 0.014], ["N", 0.6695, 0.1724, 0.0139], ["N", 0.8402, 0.5065, 0.0137], ["N", 0.0071, 0.8374, 0.0121], ["N", 0.0061, 0.3374, 0.0139], ["Ga", 0.1667, 0.6669, 0.0554], ["Ga", 0.3313, 0.9998, 0.0557], ["Ga", 0.1663, 0.1664, 0.0549], ["Ga", 0.3343, 0.4995, 0.0557], ["Ga", 0.5006, 0.832, 0.0562], ["Ga", 0.5011, 0.3338, 0.0545], ["Ga", 0.6674, 0.6669, 0.0549], ["Ga", 0.8349, 0.0004, 0.0553], ["Ga", 0.6685, 0.1696, 0.056], ["Ga", 0.8346, 0.5015, 0.0548], ["Ga", 0.0005, 0.8336, 0.0542], ["Ga", 0.002, 0.3349, 0.0552], ["N", 0.0, 0.5, 0.069], ["N", 0.1667, 0.8333, 0.069], ["N", 0.0, 0.0, 0.069], ["N", 0.1667, 0.3333, 0.069], ["N", 0.3333, 0.6667, 0.069], ["N", 0.3333, 0.1667, 0.069], ["N", 0.5, 0.5, 0.069], ["N", 0.6667, 0.8333, 0.069], ["N", 0.5, 0.0, 0.069], ["N", 0.6667, 0.3333, 0.069], ["N", 0.8333, 0.6667, 0.069], ["N", 0.8333, 0.1667, 0.069], ["Ga", 0.0, 0.5, 0.1108], ["Ga", 0.1667, 0.8333, 0.1108], ["Ga", 0.0, 0.0, 0.1108], ["Ga", 0.1667, 0.3333, 0.1108], ["Ga", 0.3333, 0.6667, 0.1108], ["Ga", 0.3333, 0.1667, 0.1108], ["Ga", 0.5, 0.5, 0.1108], ["Ga", 0.6667, 0.8333, 0.1108], ["Ga", 0.5, 0.0, 0.1108], ["Ga", 0.6667, 0.3333, 0.1108], ["Ga", 0.8333, 0.6667, 0.1108], ["Ga", 0.8333, 0.1667, 0.1108], ["N", 0.1667, 0.6667, 0.1244], ["N", 0.3333, 1.0, 0.1244], ["N", 0.1667, 0.1667, 0.1244], ["N", 0.3333, 0.5, 0.1244], ["N", 0.5, 0.8333, 0.1244], ["N", 0.5, 0.3333, 0.1244], ["N", 0.6667, 0.6667, 0.1244], ["N", 0.8333, 1.0, 0.1244], ["N", 0.6667, 0.1667, 0.1244], ["N", 0.8333, 0.5, 0.1244], ["N", 0.0, 0.8333, 0.1244], ["N", 1.0, 0.3333, 0.1244], ["Ga", 0.1667, 0.6667, 0.1662], ["Ga", 0.3333, 1.0, 0.1662], ["Ga", 0.1667, 0.1667, 0.1662], ["Ga", 0.3333, 0.5, 0.1662], ["Ga", 0.5, 0.8333, 0.1662], ["Ga", 0.5, 0.3333, 0.1662], ["Ga", 0.6667, 0.6667, 0.1662], ["Ga", 0.8333, 1.0, 0.1662], ["Ga", 0.6667, 0.1667, 0.1662], ["Ga", 0.8333, 0.5, 0.1662], ["Ga", 0.0, 0.8333, 0.1662], ["Ga", 1.0, 0.3333, 0.1662], ["N", 0.0, 0.5, 0.1798], ["N", 0.1667, 0.8333, 0.1798], ["N", 0.0, 0.0, 0.1798], ["N", 0.1667, 0.3333, 0.1798], ["N", 0.3333, 0.6667, 0.1798], ["N", 0.3333, 0.1667, 0.1798], ["N", 0.5, 0.5, 0.1798], ["N", 0.6667, 0.8333, 0.1798], ["N", 0.5, 0.0, 0.1798], ["N", 0.6667, 0.3333, 0.1798], ["N", 0.8333, 0.6667, 0.1798], ["N", 0.8333, 0.1667, 0.1798], ["Ga", 0.0, 0.5, 0.2216], ["Ga", 0.1667, 0.8333, 0.2216], ["Ga", 0.0, 0.0, 0.2216], ["Ga", 0.1667, 0.3333, 0.2216], ["Ga", 0.3333, 0.6667, 0.2216], ["Ga", 0.3333, 0.1667, 0.2216], ["Ga", 0.5, 0.5, 0.2216], ["Ga", 0.6667, 0.8333, 0.2216], ["Ga", 0.5, 0.0, 0.2216], ["Ga", 0.6667, 0.3333, 0.2216], ["Ga", 0.8333, 0.6667, 0.2216], ["Ga", 0.8333, 0.1667, 0.2216], ["N", 0.1667, 0.6667, 0.2352], ["N", 0.3333, 1.0, 0.2352], ["N", 0.1667, 0.1667, 0.2352], ["N", 0.3333, 0.5, 0.2352], ["N", 0.5, 0.8333, 0.2352], ["N", 0.5, 0.3333, 0.2352], ["N", 0.6667, 0.6667, 0.2352], ["N", 0.8333, 1.0, 0.2352], ["N", 0.6667, 0.1667, 0.2352], ["N", 0.8333, 0.5, 0.2352], ["N", 0.0, 0.8333, 0.2352], ["N", 1.0, 0.3333, 0.2352], ["H", 0.3333, 1.0, 0.257], ["H", 0.1667, 0.1667, 0.257], ["H", 0.3333, 0.5, 0.257], ["H", 0.5, 0.8333, 0.257], ["H", 0.6667, 0.6667, 0.257], ["H", 0.6667, 0.1667, 0.257], ["H", 0.8333, 0.5, 0.257], ["H", 0.0, 0.8333, 0.257], ["H", 1.0, 0.3333, 0.257], ["O", 0.3515, 0.4711, 0.9082], ["O", 0.9677, 0.4765, 0.6383], ["Hf", 0.5435, 0.2019, 0.8893], ["O", 0.181, 0.2367, 0.8026], ["O", 0.4545, 0.676, 0.8007], ["Y", 0.0659, 0.2066, 0.7263], ["Hf", 0.3097, 0.6492, 0.8317], ["O", 0.8241, 0.6762, 0.9598], ["O", 0.8455, 0.7208, 0.7329], ["O", 0.6183, 0.631, 0.6946], ["Hf", 0.8442, 0.032, 0.939], ["O", 0.78, 0.4787, 0.6859], ["O", 0.3559, 0.0384, 0.8997], ["O", 0.5239, 0.3563, 0.9119], ["Hf", 0.6599, 0.5308, 0.6626], ["Y", 0.8932, 0.9481, 0.8658], ["Hf", 0.144, 0.326, 0.8935], ["Hf", 0.8514, 0.339, 0.6715], ["O", 0.7442, 0.9268, 0.9039], ["O", 0.3195, 0.1436, 0.6383], ["O", 0.1463, 0.298, 0.6366], ["O", 0.5819, 0.0945, 0.8592], ["O", 0.1867, 0.4858, 0.8036], ["O", 0.8237, 0.1752, 0.9631], ["O", 0.6525, 0.1826, 0.6857], ["O", 0.9105, 0.2671, 0.8086], ["Hf", 0.5185, 0.8379, 0.7691], ["O", 0.2756, 0.4518, 0.6944], ["Y", 0.5287, 0.6964, 0.9339], ["O", 0.7735, 0.4116, 0.8056], ["O", 0.2443, 0.0175, 0.8339], ["O", 0.9587, 0.218, 0.9173], ["Y", 0.1335, 0.669, 0.6617], ["O", 0.918, 0.9887, 0.7382], ["Hf", 0.1593, 0.9828, 0.6645], ["O", 0.8007, 0.6647, 0.6366], ["O", 0.6418, 0.6207, 0.9061], ["O", 0.327, 0.1552, 0.9603], ["O", 0.2838, 0.6052, 0.6368], ["O", 0.5021, 0.2209, 0.8005], ["O", 0.4673, 0.356, 0.6801], ["Hf", 0.6415, 0.7267, 0.8205], ["O", 0.1304, 0.4837, 0.8564], ["Y", 0.6746, 0.1772, 0.8171], ["Hf", 0.4942, 0.1846, 0.664], ["Hf", 0.3508, 0.33, 0.9395], ["O", 0.3495, 0.6636, 0.9634], ["O", 0.5891, 0.0124, 0.7871], ["O", 0.4963, 0.0261, 0.6407], ["O", 0.8446, 0.4693, 0.8581], ["Y", 0.1602, 0.9842, 0.9319], ["O", 0.6144, 0.8693, 0.7277], ["O", 0.6471, 0.3467, 0.6386], ["Y", 0.895, 0.8328, 0.7752], ["Y", 0.9778, 0.4654, 0.7805], ["O", 0.0127, 0.1781, 0.8626], ["O", 0.3419, 0.0351, 0.6905], ["O", 0.3187, 0.7437, 0.6873], ["O", 0.467, 0.6525, 0.8557], ["Hf", 0.88, 0.3454, 0.934], ["O", 0.1085, 0.3993, 0.7516], ["O", 0.4475, 0.4162, 0.7977], ["O", 0.0602, 0.9294, 0.8885], ["O", 0.406, 0.5809, 0.7454], ["Hf", 0.2136, 0.9014, 0.8715], ["Y", 0.2092, 0.8923, 0.731], ["Hf", 0.018, 0.5641, 0.8792], ["Hf", 0.1668, 0.8402, 0.8063], ["O", 0.2906, 0.7706, 0.7978], ["O", 0.4941, 0.3053, 0.8575], ["O", 0.0594, 0.7234, 0.8478], ["O", 0.192, 0.8251, 0.9591], ["O", 0.0761, 0.8108, 0.6905], ["O", 0.696, 0.8994, 0.8437], ["O", 0.9466, 0.2412, 0.6908], ["Hf", 0.947, 0.1058, 0.6615], ["O", 0.401, 0.7659, 0.9129], ["O", 0.3316, 0.8134, 0.8549], ["O", 0.1415, 0.7458, 0.9029], ["O", 0.0115, 0.9944, 0.6364], ["O", 0.6989, 0.8327, 0.7814], ["O", 0.7195, 0.6123, 0.7936], ["Hf", 0.6236, 0.4127, 0.7798], ["O", 0.9925, 0.0031, 0.9582], ["O", 0.8155, 0.4372, 0.7505], ["O", 0.7878, 0.936, 0.6777], ["O", 0.2144, 0.3468, 0.9628], ["Hf", 0.8415, 0.6008, 0.829], ["O", 0.9874, 0.6683, 0.7955], ["Hf", 0.7633, 0.8376, 0.714], ["O", 0.4952, 0.5141, 0.635], ["Hf", 0.4955, 0.4837, 0.8753], ["O", 0.0889, 0.6652, 0.7415], ["O", 0.2851, 0.3009, 0.7419], ["O", 0.5743, 0.4211, 0.7401], ["Hf", 0.4493, 0.4511, 0.7171], ["O", 0.1591, 0.8421, 0.6353], ["O", 0.5231, 0.5047, 0.96], ["Hf", 0.3548, 0.2372, 0.8239], ["Y", 0.545, 0.8889, 0.8758], ["O", 0.6637, 0.5885, 0.8479], ["O", 0.091, 0.4792, 0.9108], ["O", 0.7188, 0.3713, 0.9599], ["Hf", 0.0809, 0.3041, 0.8283], ["O", 0.8827, 0.8214, 0.826], ["O", 0.679, 0.8719, 0.9617], ["O", 0.0315, 0.5104, 0.9613], ["O", 0.7018, 0.2222, 0.9119], ["Hf", 0.2111, 0.6716, 0.9361], ["Hf", 0.2954, 0.4281, 0.7752], ["Hf", 0.8998, 0.5789, 0.7213], ["O", 0.3852, 0.8626, 0.7388], ["Hf", 0.3096, 0.4552, 0.6541], ["O", 0.8407, 0.1832, 0.6386], ["Hf", 0.7149, 0.5236, 0.9333], ["Y", 0.505, 0.9355, 0.6972], ["O", 0.14, 0.9297, 0.7724], ["Y", 0.23, 0.5957, 0.723], ["O", 0.1001, 0.1045, 0.687], ["O", 0.2889, 0.3534, 0.8547], ["O", 0.8703, 0.5116, 0.9133], ["O", 0.198, 0.1966, 0.9127], ["O", 0.0161, 0.5077, 0.6952]]}, "definitions": "The barrier for holes is the channel's valence edge less the insulator's, and that for electrons is the insulator's conduction edge less the channel's. By our own rule, the glass's valence edge passes over one filled level for every 20 anions, which in oxides usually puts it 0.2 to 0.7 eV under the highest, and with nitrogen can put it further. Its conduction edge passes over up to as many empty levels that are spread over fewer than ten atoms.", "run_times": ["r²SCAN and HSE06 on the channel's crystal (4 atoms): 11 s on 16 vCPUs (Intel Xeon).", "melt, quench and vibrations of the glass with PET-MAD, 6 runs (97 atoms): 1,533 to 2,542 s each on 4 vCPUs (AMD EPYC).", "r²SCAN relaxation of the glass in the DFT code, 6 runs (97 atoms): 140 to 791 s each on 16 vCPUs (AMD EPYC, Intel Xeon).", "levels of the glass in the DFT code, once with HSE06 and twice with dielectric-dependent PBE0, 6 runs (97 atoms): 467 to 721 s each on 16 vCPUs (AMD EPYC, Intel Xeon).", "melt and quench of the insulator on the channel with PET-MAD, 10 runs (291 atoms): 1,187 to 2,361 s each on 16 vCPUs (AMD EPYC, Intel Xeon).", "r²SCAN relaxation of the stack in the DFT code, 10 runs (381 atoms): 486 to 1,016 s each on 16 vCPUs (AMD EPYC, Intel Xeon)."]}